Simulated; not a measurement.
{"formula": "HfMnPd14", "space_group": "P4/mmm", "property": "magnetocrystalline anisotropy and orbital moments", "method": {"name": "r²SCAN with spin–orbit coupling, in the projected form, by second variation, summed by tetrahedra", "program": "dft", "known_error": "On 20 ferromagnetic metals in our tests, given their measured structures and orders, it had the measured easy direction for 16 and the anisotropy constant within a factor of two for 10, but another order can reverse its sign. r²SCAN has no unique form for spins that can tilt. On 60 random magnets with small cells, in the DFT code but with smearing, older PAW data and coarser k-meshes, the spin–orbit part in its multicollinear form, which we trust less, differed from the projected form's by a median of 21%, and had the other sign for 6. In the projected form, second variation came within 10% of self-consistent runs for 56 of the 58 of those that had both."}, "notes": ["The anisotropy is for 0 K, and includes the dipolar energy. We haven't tested the orbital moments against measurements.", "An element's sites are numbered as they come in the structure.", "The remaining notes are on the crystal's structure and ground state.", "r²SCAN can give a metal moments that are too large, or that the real one lacks, and can choose the wrong order."], "caution": "Some of these results are doubtful; see the notes after them.", "structure": {"cell": {"a": 5.56, "c": 7.849}, "sites": [["Hf", "1a", 0, 0, 0], ["Mn", "1c", 0.5, 0.5, 0], ["Pd", "1b", 0, 0, 0.5], ["Pd", "1d", 0.5, 0.5, 0.5], ["Pd", "2e", 0, 0.5, 0.5], ["Pd", "2f", 0, 0.5, 0], ["Pd", "8r", 0.25, 0.25, 0.2473]], "relaxed_in": "r²SCAN", "starting_structure": "a calculated one from the Alexandria database"}, "values": {"anisotropy_constant_MJ_per_m3": -0.017, "anisotropy_energy_meV_per_magnetic_atom": -0.025, "easy_plane_at_right_angles_to": "c", "direction_is_clear_of_the_k_point_error": false, "spin_magnetisation_T": 0.27, "orbital_moments_μB": {"spins along c": {"Hf": -0.002, "Mn": 0.014, "Pd1": -0.005, "Pd2": 0.021, "Pd3": 0.013, "Pd4": 0.006, "Pd5": 0.011}, "spins along a": {"Hf": -0.002, "Mn": 0.016, "Pd1": 0.002, "Pd2": 0.019, "Pd3": 0.019, "Pd4": 0.009, "Pd5": 0.01}}}, "ground_state": {"method": "r²SCAN", "program": "dft", "energy_above_hull_meV_per_atom": 22, "magnetic_order": "ferromagnetic", "kind_of_order_is_decided_in_this_method": false}, "notes_on_the_results": {"notes": ["Spin–orbit coupling is added to the collinear state by second variation. In r²SCAN the spin moments within atomic spheres are Hf −0.04, Mn 4.21, Pd2 0.10, Pd3 0.13, Pd4 0.12, Pd5 0.11 μB.", "The spins come out lying in the plane at right angles to c. Along c they cost 0.025 meV per magnetic atom more, so K = −0.0167 MJ/m³, to within about 0.0345 from the k-points and how they are summed. K is too near its error, so which direction is easier isn't settled.", "In meV per magnetic atom, the energy along a less that along c is made of +0.0041 from spin–orbit coupling in second variation with smearing, −0.0179 from removing the smearing and −0.0115 from the dipolar fields between the atoms (without a sample's shape). Half the change in each element's spin–orbit energy is Hf +0.0033, Mn −0.0530, Pd +0.0854. That splits what two elements cause together equally between them, and would add up to the first part if second order were exact. Here the shares add up to +0.0358, which is far from it, so they are at best a rough guide to which element causes the anisotropy.", "Orbital moments are means over a site's atoms, projected on orthogonalised (Löwdin) atomic orbitals, in second variation, and positive where parallel to the atom's spin.", "The anisotropy field 2|K|/M would be 0.157 T, but no field, magnetic hardness or energy product is given as a value, since K's sign isn't settled.", "The elements' parts add up to far more than the first part, as second order isn't enough, so second variation may be far off a self-consistent result.", "The dipolar part is summed over the spin density of the run without spin–orbit coupling. It leaves out each atom's field on itself, taking an atom to be all the points that lie nearest to it. With touching spheres as the atoms, it would be −0.012 meV per magnetic atom, in place of −0.011.", "In its projected form, r²SCAN sees the spin density only along the direction that is being tested, so a tilt of the spins away from that direction has no exchange field.", "By the DFT code's own check, second variation's spin–orbit part may be off even in sign, through terms of higher order in the coupling or too coarse a k-mesh.", "The finest k-mesh has 1,960 points. The directions' energies are summed on it by tetrahedra, which have no smearing but converge more slowly with the k-mesh. The density, the spin and orbital moments and the elements' shares have a Gaussian smearing of 0.1 eV. The PAW data and the cutoff, of 528 eV, are the defaults of the DFT code.", "The remaining notes are on the crystal's structure and ground state.", "The magnetic order is undecided, since the lowest states are too close to rank with confidence."]}, "run_times": {"this_property": ["r²SCAN single point (16 atoms, 245 k-points, spin-polarised): 58 s on 8 vCPUs (Intel Xeon).", "NumPy and SciPy, dipolar sum over the spin density: 11 s on 8 vCPUs (Intel Xeon).", "r²SCAN single point with force-theorem magnetic anisotropy, continued from the converged state (16 atoms, 245 k-points, 1,960-point k-mesh for the non-self-consistent bands, spin-polarised): 10 min on 8 vCPUs (Intel Xeon).", "Together these used 93 vCPU-minutes."]}}